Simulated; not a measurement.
{"step": "Al(MeCp)* → Al* + (MeCp)*", "abbreviations": {"MeCp": "methylcyclopentadienyl, C6H7"}, "face": "D0₂₃-ZrAl₃(110)", "about": "Part of a network of reactions for the thermal atomic layer deposition of ZrAl3 on itself. The slab was cut from the crystal at rev-vdW-DF2's lattice (a = 4.007, c = 17.296 Å), and is 8.6 Å thick, with its lowest 57% of atoms held and Al outermost. In rev-vdW-DF2 it had the lowest surface energy of 26 endings of 5 low-index faces that aren't polar, each in its smallest cell, at chemical potentials midway between those of the film's equilibria with its two neighbouring solids. In rev-vdW-DF2's tests of this slab with Cl, CO and an adatom, a finer k-mesh than the energies' moved an energy of adsorption by up to 0.03 eV (1.9%), a wider cell (where the site was the same) by 0.01 eV (0.7%), and more held layers by 0.05 eV (3.6%), where the percentages are of those energies' mean size. The film is taken to be this form of the crystal, though it may grow in another, or be amorphous.", "method": "Plane-wave PAW DFT in our DFT code. rev-vdW-DF2 made the structures and vibrations, from starts that learned potentials proposed, and r²SCAN+rVV10, optB88-vdW and RPBE are single points on those structures. optB88-vdW is close kin to rev-vdW-DF2, so their agreement shows little, and RPBE has no dispersion, so it binds large fragments too weakly. A star marks what is adsorbed. Each fragment is alone in its cell on a clean face, where a film that grows is crowded and rough. Energies are electronic, with no zero-point energy unless they say so. The slab is Al66Zr18, with its lowest 48 atoms held, in a cell of 1.47 nm² by 27.5 Å, with a dipole correction. Its k-mesh is 2×2 shifted for structures and 3×3 shifted for energies, which are extrapolated from a Gaussian smearing of 0.2 eV. Each energy had a search for lower electronic states. rev-vdW-DF2's also tested for a magnet, and the other methods have spin only where it found one. Wavenumbers are with the slab held still, so by the reduced mass the stretch of a bond to one of its atoms is too low, by up to about half where that atom is much the lighter. Reactants and products are each at their lowest found, and apart, from runs that aren't among those timed here. Free molecules and solids were relaxed in rev-vdW-DF2 too, in cells and meshes of their own, and each method has one cutoff for them and the slab. Atoms count as bonded within 1.22 times the sum of their covalent radii plus 0.1 Å, and hollows of different stacking aren't told apart.", "search": "The learned potential PET-MAD began 32 scans, and refined the lowest, which it also tried at 24 other places. Another learned potential climbed from 32 copies of the lowest tops. DFT tried 4 of the lowest paths, and a lower one may exist. Moves between sites and conformers are taken to be faster than the step. One calculator jumped between all these structures, which is the likely cause of any warning on its trajectory's energy.", "known_errors": ["Against 15 barriers of small molecules on Ru, Rh, Ir and NiAl, derived from measurements (three are those of functionals that match molecular beams, one of them RPBE), the mean absolute error was 0.41 eV (46% of the mean size) in rev-vdW-DF2, 0.50 (55%) in r²SCAN+rVV10, 0.35 (39%) in optB88-vdW and 0.16 (18%) in RPBE. On average rev-vdW-DF2 put the 7 from the gas 0.56 eV (77%) too low, the 5 splittings on the surface 0.29 eV (31%) too low and the 3 recombinations 0.28 eV (22%) too high. In rev-vdW-DF2, 29 differences between them of over 0.2 eV (0.87 on average) were 58% off, and 86% had the right sign. So rev-vdW-DF2 missed our pass mark (0.2 eV and 25%, with differences under 50% off and 85% right in sign). RPBE met it. Trends between faces are barely tested. No measured case had a halogen, a precursor or a large ligand, or was on Mo or a silicide.", "In all 26 whole reactions that were checked against tabulated enthalpies (of metal halides, carbonyls and RuO₄), all four methods put the way from the gaseous precursor to the film too far uphill, by a mean 1.6 to 1.9 eV a molecule (47% to 57% of the mean size). Their spread doesn't show this error, and how it's shared among the steps is unknown.", "A random 162 steps were searched again on PET-MAD alone, about three times as hard and from another seed. In rev-vdW-DF2 its top was over 0.1 eV lower (about 14% of a typical barrier) in 24, and that much higher in 11. Only 10 of the lower ones were converged saddles that lead to the products, and those were at most 0.5 eV lower.", "As a test of the program alone, VASP made r²SCAN+rVV10 single points on the same structures for 1099 steps of smaller fragments without spin. Its barriers differed from our DFT code's by a mean 0.004 eV (0.6% of their mean size), and by at most 0.03."], "outcome": "The top is a saddle that was converged on DFT's forces, with a negative curvature along its mode. DFT relaxations from its two sides gave the structures before and after it. Those could stop at 0.05 eV/Å, so either may be a shelf and no true minimum. It's the highest point of a path of several stages, not all of which DFT followed.", "top_above_the_reactants_eV": {"rev-vdW-DF2": 0.64, "r²SCAN+rVV10": 0.76, "optB88-vdW": 0.63, "RPBE": 0.77, "range": "0.14 eV, 20% of their mean size (0.13 eV without RPBE)"}, "top_above_the_free_molecule_eV": {"rev-vdW-DF2": -1.27, "r²SCAN+rVV10": -1.48, "optB88-vdW": -1.21, "RPBE": -0.4, "range": "1.08 eV, 99% of their mean size (0.27 eV without RPBE)", "signs": "agree"}, "reaction_energy_eV": {"rev-vdW-DF2": -0.02, "r²SCAN+rVV10": 0.04, "optB88-vdW": -0.05, "RPBE": 0.08, "range": "0.13 eV, of values near zero (0.09 eV without RPBE)", "signs": "differ"}, "rates": {"about": "By transition-state theory, at kT/h over the highest in free energy of the top and the two sides, with no tunnelling, diffusion or count of equivalent paths. Where two fragments meet, a constant is per site, and is to be multiplied by both coverages. The adsorbate's atoms vibrate harmonically on a rigid slab, with imaginary modes and those under 50 cm⁻¹ raised to that, which understates the entropy of what is loosely bound.", "°C": [200, 300, 400], "forward": {"rev-vdW-DF2_zero_point_change_to_the_top_eV": -0.06, "rev-vdW-DF2_prefactor_over_the_top_at_300_°C_per_s": "2.4e+12", "log10_rate_constant_per_s": {"rev-vdW-DF2": [6.2, 7.3, 8.1], "r²SCAN+rVV10": [4.9, 6.2, 7.2], "optB88-vdW": [6.3, 7.4, 8.1], "RPBE": [4.7, 6.1, 7.0], "range": [1.6, 1.3, 1.1], "range_without_RPBE": [1.4, 1.2, 0.9]}}, "backward": {"rev-vdW-DF2_zero_point_change_to_the_top_eV": -0.01, "rev-vdW-DF2_prefactor_over_the_top_at_300_°C_per_s": "1.7e+12", "log10_rate_constant_per_s": {"rev-vdW-DF2": [5.4, 6.6, 7.5], "r²SCAN+rVV10": [4.7, 6.0, 7.0], "optB88-vdW": [5.2, 6.4, 7.3], "RPBE": [5.0, 6.3, 7.2], "range": [0.7, 0.6, 0.5], "range_without_RPBE": [0.7, 0.6, 0.5]}}, "from_the_gas": {"about": "Of an ideal gas that is trapped at every collision, and then either leaves or takes this step, on 15 sites a nm².", "collisions_per_site_and_s_at_10_Pa": [7800.0, 7100.0, 6600.0], "log10_chance_per_collision": {"rev-vdW-DF2": [0.0, 0.0, 0.0], "r²SCAN+rVV10": [0.0, 0.0, 0.0], "optB88-vdW": [0.0, 0.0, 0.0], "RPBE": [-0.9, -1.4, -1.8], "range": [0.9, 1.4, 1.8], "range_without_RPBE": [0.0, 0.0, 0.0]}}}, "in_rev-vdW-DF2": {"apart": {"Al(MeCp)*": "Al to 4 Al and 1 Zr", "Al*": "Al to 5 Al", "(MeCp)*": "C to 1 Al (×2)"}, "along_the_path": {"before": {"eV_against_the_top_on_the_structures_mesh": -0.24, "parting_Al1–C11_Å": 2.09, "bonded": "Al to 4 Al and 1 Zr"}, "top": {"eV_against_the_top_on_the_structures_mesh": 0.0, "parting_Al1–C11_Å": 2.5, "bonded": "Al to 5 Al and 1 Zr; C to 1 Al"}, "after": {"eV_against_the_top_on_the_structures_mesh": -0.24, "parting_Al1–C11_Å": 3.48, "bonded": "Al to 5 Al and 1 Zr; C to 1 Al (×2)"}}, "at_the_top": {"bonds_to_the_slab_Å": {"Al1–Al(s)": [2.56, 2.61, 2.75, 2.85, 3.05], "Al1–Zr(s)": [3.37], "C9–Al(s)": [2.31]}, "own_bonds_Å": {"C2–C6": 1.5, "C6–C7": 1.42, "C7–C9": 1.44, "Al1–C11": 2.5, "C9–C11": 1.45, "C6–C13": 1.41, "C11–C13": 1.42}, "bader_charge_e": -0.61, "bader_charges_e": {"Al1": 0.1, "C2": 0.02, "C6": -0.02, "C7": -0.21, "C9": -0.35, "C11": -0.26, "C13": -0.07}, "work_function_eV": {"clean": 4.21, "with_it": 3.95}, "d_band_centre_of_the_bonded_atoms_when_clean_eV": 1.24, "largest_move_of_a_slab_atom_Å": 0.47, "wavenumbers_cm-1": "67i 52 59 88 105 113 155 192 227 246 297 329 563 585 615 711 726 770 791 838 917 962 992 1009 1011 1044 1200 1219 1317 1332 1358 1370 1425 1437 1480 2896 2972 3012 3072 3079 3092 3110", "structure_Å": "Al1 0.00 0.00 0.95; C2 2.78 3.79 2.93; H3 2.74 4.88 3.00; H4 3.23 3.40 3.86; H5 3.46 3.53 2.11; C6 1.42 3.21 2.72; C7 0.28 3.88 2.21; H8 0.19 4.96 2.08; C9 -0.83 2.97 2.16; H10 -1.87 3.28 2.20; C11 -0.35 1.72 2.72; H12 -1.01 0.95 3.12; C13 1.02 1.89 3.04; H14 1.67 1.12 3.46; Zr(s) 1.70 1.68 -1.43; Al(s) -0.35 -0.28 -1.58; Al(s) 0.23 -2.70 0.05; Al(s) 2.33 -0.77 0.06; Al(s) -0.93 2.38 -0.07; Al(s) -2.81 0.27 -0.22"}}, "notes": ["No barrier was sought between the gas and its adsorbed state."], "run_times": ["a search for a fragment's poses with the learned potential PET-MAD (98 atoms): 1,019 s on 16 vCPUs (AMD EPYC).", "a search for a step's saddles with the learned potential PET-MAD (98 atoms): 2,126 s on 16 vCPUs (AMD EPYC).", "rev-vdW-DF2 search for a saddle and its ends in our DFT code, with the learned potential PET-MAD choosing the steps, 2 runs (98 atoms): 731 to 1,208 s each on 16 vCPUs (Intel Xeon).", "rev-vdW-DF2 relaxation of a slab in our DFT code (84 atoms): 34 s on 16 vCPUs (Intel Xeon).", "rev-vdW-DF2 single point on a slab in our DFT code, with a search for lower electronic states, 3 runs (84 to 98 atoms): 20 to 862 s each on 16 vCPUs (AMD EPYC, Intel Xeon).", "r²SCAN+rVV10 single point on a slab in our DFT code, with a search for lower electronic states, 2 runs (84 to 98 atoms): 112 to 136 s each on 16 vCPUs (AMD EPYC, Intel Xeon).", "optB88-vdW single point on a slab in our DFT code, with a search for lower electronic states, 2 runs (84 to 98 atoms): 71 to 118 s each on 16 vCPUs (AMD EPYC, Intel Xeon).", "RPBE single point on a slab in our DFT code, with a search for lower electronic states, 2 runs (84 to 98 atoms): 30 to 100 s each on 16 vCPUs (AMD EPYC, Intel Xeon).", "searches for saddles and their ends with a learned potential, and not DFT (98 atoms): 27 s on one shared H100.", "rev-vdW-DF2 force constants of an adsorbate by finite differences in our DFT code, 3 runs (98 atoms): 314 to 463 s each on 16 vCPUs (AMD EPYC, Intel Xeon)."]}